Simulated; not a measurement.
{"formula": "Al", "space_group": "Fm-3m", "property": "surface energy and work function", "of": {"face": "(1 1 1)", "termination": "Al, with Al at 2.30 Å beneath it as cut"}, "method": {"name": "r²SCAN on a slab", "program": "dft", "known_error": "In our r²SCAN tests, work functions were 0.2 eV too low on average and up to 0.7 (37 faces of 16 crystals), and five elements' mean surface energies within 21% of measurement; compounds' are untested."}, "notes": ["The surface stress is rough: in our test on one face of a metal, it went from 0.8 to 1.9 N/m with the mesh and the thickness.", "The cut breaks 43.5 Al–Al (2.82 Å) bonds per nm², for the two new faces together.", "The slab is bare and stoichiometric. A learned potential (PET-OMat) chose its cut and starting positions, from which r²SCAN relaxed it. A reconstruction may have been missed, and no other thickness was tried."], "caution": "The crystal's structure or ground state is in some doubt; see the notes after the results.", "values": {"surface_energy_J_per_m2": 0.94, "work_function_eV": 4.09, "tensile_surface_stress_averaged_over_directions_N_per_m": 1.4, "outer_atoms_move_out_from_slab_middle_A": {"Al": 0.01}}, "measured": ["The measured work function is 4.41 eV, on the (100) face, by photoelectric measurement in ultrahigh vacuum (quoted by Faleev et al., arXiv:0911.0088, 2009).", "The measured work function is 4.28 eV, on the (110) face, by photoelectric measurement in ultrahigh vacuum (quoted by Faleev et al., arXiv:0911.0088, 2009).", "The measured work function is 4.24 eV, on the (111) face, by photoelectric measurement in ultrahigh vacuum (quoted by Faleev et al., arXiv:0911.0088, 2009).", "A measured value depends on the face, and on how clean and flat the surface was.", "Measured on Al (Fm-3m): mean surface energy 1.1 J/m² (300 K, approximate).", "Measured on Al (Fm-3m): mean surface energy 0.98 J/m².", "Measured on Al (Fm-3m): mean surface energy 1.08 J/m² (at the melting point).", "Measured: work function 4.32 eV ((111) face, recommended value from a review of measurements).", "Measured: work function 4.25 eV (fcc, (111) face).", "Measured: work function 4.25 eV (single crystal, (111) face, clean surface)."], "structure": {"cell": {"a": 3.993}, "sites": [["Al", "4a", 0, 0, 0]], "relaxed_in": "r²SCAN", "starting_structure": "a measured one from the Crystallography Open Database", "slab": {"atoms": 7, "thickness_A": 16.1, "surface_cell": {"a": 2.82, "b": 2.82, "gamma": 120.0}}}, "ground_state": {"method": "r²SCAN", "program": "dft", "energy_above_hull_meV_per_atom": 0, "magnetic_order": "none"}, "notes_on_the_results": {"notes": ["The remaining notes are on the crystal's structure and ground state.", "Learned potentials relaxed some other structures of this formula and put them higher, and DFT didn't calculate them, so one may still be lower."]}, "run_times": {"this_property": ["The learned potential PET-OMat, first guess at the structure, which DFT may not use (1 atom): 10 s on 4 vCPUs (Intel Xeon).", "The learned potential PET-OMat, screening and relaxations of candidate slabs, 3 runs (at most 112 atoms): from 18 s (1 face) to 28 s (7 faces) on 16 vCPUs, summing to 67 s.", "r²SCAN relaxation in a fixed cell, 2 runs (169 k-points, cell with vacuum): 7 s (7 atoms, 3 steps) and 9 s (8 atoms, 4 steps) on 4 vCPUs (AMD EPYC).", "r²SCAN relaxation in a fixed cell, 2 runs (cell with vacuum): 12 s (11 atoms, 130 k-points, 3 steps) and 37 s (22 atoms, 65 k-points, 4 steps) on 16 vCPUs.", "r²SCAN single point, 6 runs: from 4 s (7 atoms, 400 k-points, cell with vacuum) to 14 s (11 atoms, 280 k-points, cell with vacuum) on 4 vCPUs (AMD EPYC), summing to 46 s.", "r²SCAN single point, 2 runs: 9 s (2 atoms, 6,440 k-points) and 14 s (22 atoms, 140 k-points, cell with vacuum) on 16 vCPUs.", "Together these used 42 vCPU-minutes.", "These runs were for 4 cuts of its faces together."]}}